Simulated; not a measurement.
{"formula": "Zr3Fe8Ga", "space_group": "R3m", "property": "magnetocrystalline anisotropy and orbital moments", "method": {"name": "r²SCAN with spin–orbit coupling, in the projected form, by second variation, summed by tetrahedra, without the spins' canting", "program": "dft", "known_error": "On 20 ferromagnetic metals in our tests, given their measured structures and orders, it had the measured easy direction for 16 and the anisotropy constant within a factor of two for 10, but another order can reverse its sign. r²SCAN has no unique form for spins that can tilt. On 60 random magnets with small cells, in the DFT code but with smearing, older PAW data and coarser k-meshes, the spin–orbit part in its multicollinear form, which we trust less, differed from the projected form's by a median of 21%, and had the other sign for 6."}, "notes": ["The anisotropy is for 0 K, and includes the dipolar energy. We haven't tested the orbital moments against measurements.", "An element's sites are numbered as they come in the structure.", "The remaining notes are on the crystal's structure and ground state.", "r²SCAN puts the magnetic metals Cr, Fe and Co too low in energy beside many of their compounds, so one that has been made can seem unstable, most of all where that element is among its competing phases.", "r²SCAN can give a metal moments that are too large, or that the real one lacks, and can choose the wrong order."], "values": {"anisotropy_constant_MJ_per_m3": -0.19, "anisotropy_energy_meV_per_magnetic_atom": -0.026, "easy_plane_at_right_angles_to": "c", "direction_is_clear_of_the_k_point_error": true, "field_that_turns_it_out_of_the_plane_T": 0.47, "spin_magnetisation_T": 1.03, "orbital_moments_μB": {"spins along c": {"Zr1": -0.023, "Zr2": -0.015, "Zr3": -0.018, "Fe1": 0.049, "Fe2": 0.042, "Fe3": 0.046, "Fe4": 0.047}, "spins along a": {"Zr1": -0.025, "Zr2": -0.018, "Zr3": -0.017, "Fe1": 0.048, "Fe2": 0.044, "Fe3": 0.044, "Fe4": 0.046}}}, "structure": {"cell": {"a": 4.955, "c": 24.247}, "sites": [["Zr", "3a", 0, 0, 0], ["Zr", "3a", 0, 0, 0.1279], ["Zr", "3a", 0, 0, 0.5075], ["Fe", "3a", 0, 0, 0.315], ["Fe", "3a", 0, 0, 0.8152], ["Fe", "9b", 0.1666, 0.8334, 0.398], ["Fe", "9b", 0.1675, 0.8325, 0.8993], ["Ga", "3a", 0, 0, 0.6304]], "relaxed_in": "r²SCAN", "starting_structure": "a calculated one from the Open Quantum Materials Database"}, "ground_state": {"method": "r²SCAN", "program": "dft", "energy_above_hull_meV_per_atom": 57, "magnetic_order": "ferrimagnetic"}, "notes_on_the_results": {"notes": ["Spin–orbit coupling is added to the collinear state by second variation. In r²SCAN the spin moments within atomic spheres are Zr1 −0.69, Zr2 −0.71, Zr3 −0.63, Fe1 2.45, Fe2 2.50, Fe3 2.48, Fe4 2.46, Ga −0.10 μB. The magnetic atoms are taken to be those of Fe1, Fe2, Fe3 and Fe4.", "The spins lie in the plane at right angles to c. Along c they cost 0.0256 meV per magnetic atom more, so K = −0.191 MJ/m³, to within about 0.025 from the k-points and how they are summed.", "In meV per magnetic atom, the energy along a less that along c is made of −0.0253 from spin–orbit coupling in second variation with smearing, −0.0006 from removing the smearing and +0.0003 from the dipolar fields between the atoms (without a sample's shape). Half the change in each element's spin–orbit energy is Zr −0.0035, Fe −0.0191, Ga −0.0017. That splits what two elements cause together equally between them, and would add up to the first part if second order were exact.", "Orbital moments are means over a site's atoms, projected on orthogonalised (Löwdin) atomic orbitals, in second variation, and positive where parallel to the atom's spin.", "As a magnet it has no easy axis, and so no magnetic hardness.", "The dipolar part is summed over the spin density of the run without spin–orbit coupling. It leaves out each atom's field on itself, taking an atom to be all the points that lie nearest to it. With touching spheres as the atoms, it would be +0.0004 meV per magnetic atom, in place of +0.0003.", "In its projected form, r²SCAN sees the spin density only along the direction that is being tested, so a tilt of the spins away from that direction has no exchange field. Symmetry lets the spins cant when they lie along some of these directions. The projected form leaves out the energy of that canting, which can exceed the whole anisotropy, and reverse its sign.", "The finest k-mesh has 2,048 points. The directions' energies are summed on it by tetrahedra, which have no smearing but converge more slowly with the k-mesh. The density, the spin and orbital moments and the elements' shares have a Gaussian smearing of 0.1 eV. The PAW data and the cutoff, of 561 eV, are the defaults of the DFT code."]}, "run_times": {"this_property": ["r²SCAN single point (12 atoms, 256 k-points, spin-polarised): 52 s on 4 vCPUs (Intel Xeon).", "NumPy and SciPy, dipolar sum over the spin density: 8 s on 4 vCPUs (Intel Xeon).", "r²SCAN single point with force-theorem magnetic anisotropy, continued from the converged state (12 atoms, 256 k-points, 2,048-point k-mesh for the non-self-consistent bands, spin-polarised): 8.6 min on 4 vCPUs (Intel Xeon).", "Together these used 38 vCPU-minutes."]}}